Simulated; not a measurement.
{"formula": "HoFeC2", "space_group": "Amm2", "property": "altermagnetism and spin splitting", "method": {"name": "r²SCAN", "program": "our DFT code", "known_error": "Its classing of a given order agreed with a second analysis for all 137 antiferromagnets in our tests, so it is as sure as the calculated order and structure."}, "notes": ["The class leaves out the moments of the 4f electrons that are held in the core, and so holds only while those have no order of their own.", "The remaining notes are on the crystal's structure and ground state.", "Ho is calculated as trivalent, with its 4f electrons held in the core, so their moment and levels are left out. Its PAW file is pslibrary's, regenerated with an added f projector that was set by agreement with VASP.", "r²SCAN puts the magnetic metals Cr, Fe and Co too low in energy beside many of their compounds, so one that has been made can seem unstable, most of all where that element is among its competing phases.", "r²SCAN can give a metal moments that are too large, or that the real one lacks, and can choose the wrong order."], "caution": "The crystal's structure or ground state is in some doubt; see the notes after the results.", "values": {"is_altermagnet_without_4f_moments": false, "largest_spin_moment_within_a_sphere_without_4f_moments_μB": 1.65}, "structure": {"cell": {"a": 3.629, "b": 4.509, "c": 5.913}, "sites": [["Ho", "2a", 0, 0, 0], ["Fe", "2b", 0.5, 0, 0.4083], ["C", "4e", 0.5, 0.1574, 0.7144]], "relaxed_in": "r²SCAN", "starting_structure": "a calculated one from the Materials Project"}, "ground_state": {"method": "r²SCAN", "program": "our DFT code", "energy_above_hull_meV_per_atom": 25, "magnetic_order_without_4f_moments": "antiferromagnetic"}, "notes_on_the_results": {"notes": ["In the calculated order, spins are opposed in all of the Fe–Fe pairs at 3.63 Å and in all at 3.72 Å. The real crystal's pattern can be another.", "It isn't an altermagnet, since a translation takes one spin's atoms to the other's, which makes the two spins' bands the same at every k-point. None of the orders that were searched is one.", "The remaining notes are on the crystal's structure and ground state.", "Against the structure on which the magnetic orders were first compared, the lowest one's relaxation strains the crystal by up to 1.6%."]}}